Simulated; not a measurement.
{"formula": "TiCoIr6", "space_group": "P4/mmm", "property": "magnetic moments under pressure", "method": {"name": "r²SCAN, from cells of slightly less and more volume with the shape and atoms relaxed, at 0 K", "program": "dft", "known_error": "In our tests of r²SCAN on three strongly magnetic metals, the net moment's fall with pressure was within 12% of the measured one in two of them, but three times too small in YFe₂, and in 29 crystals whose d ln m/d ln V was 1 or more, another meta-GGA found no magnetic order in half, and typically differed by a factor of two in the rest."}, "notes": ["The values leave out spin–orbit coupling.", "The remaining notes are on the crystal's structure and ground state.", "r²SCAN puts the magnetic metals Cr, Fe and Co too low in energy beside many of their compounds, so one that has been made can seem unstable, most of all where that element is among its competing phases.", "r²SCAN can give a metal moments that are too large, or that the real one lacks, and can choose the wrong order."], "structure": {"cell": {"a": 5.401, "c": 3.825}, "sites": [["Ti", "1a", 0, 0, 0], ["Co", "1c", 0.5, 0.5, 0], ["Ir", "2f", 0, 0.5, 0], ["Ir", "4k", 0.2547, 0.2547, 0.5]], "relaxed_in": "r²SCAN", "starting_structure": "a calculated one from the Alexandria database"}, "values": {"log_moment_slope_with_log_volume": 0.57, "hydrostatic_bulk_modulus_GPa": 318}, "ground_state": {"method": "r²SCAN", "program": "dft", "energy_above_hull_meV_per_atom": 53, "magnetic_order": "antiferromagnetic"}, "notes_on_the_results": {"notes": ["With 2% less and more volume (steps of 0.02 in ln V), and the shape and atoms relaxed, in the same magnetic order, the pressure changes by +6.67 and −6.04 GPa, which is a bulk modulus of 318 GPa. Each 1% of volume changes a by 0.34% and c by 0.33%.", "The integral of the spin density's size, which is 0.34 μB per atom, changes by −1.27% when squeezed and by +1.02% when stretched, so d ln m/d ln V is 0.57."]}, "run_times": {"this_property": ["r²SCAN relaxation in a fixed cell, 5 runs (16 atoms, 8×8×8 k-mesh, spin-polarised): from 49 s (1 step) to 2.0 min (3 steps) on 16 vCPUs (Intel Xeon), summing to 5.9 min."]}}